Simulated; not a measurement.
{"formula": "LaAuGa5", "space_group": "P4/mmm", "property": "Mössbauer parameters", "of": {"nucleus": "197Au"}, "method": {"name": "r²SCAN", "program": "dft", "known_error": "Those of linear gold(I) were 11 to 38% too small, and those of square-planar gold(III) up to 1.9 mm/s off, most of all where the measured one is near zero."}, "notes": ["Spin–orbit coupling is left out, which can move the gradients at and beside Au. In our tests it moved some heavy elements' by next to nothing, and Bi's in Bi₂Se₃ by over half.", "The line was fitted to shifts from −1.47 to +2.45 mm/s, so one outside that range may be further off."], "structure": {"cell": {"a": 4.522, "c": 7.05}, "sites": [["La", "1a", 0, 0, 0], ["Au", "1b", 0, 0, 0.5], ["Ga", "1c", 0.5, 0.5, 0], ["Ga", "4i", 0, 0.5, 0.2984]], "relaxed_in": "r²SCAN", "starting_structure": "a calculated one from the Alexandria database"}, "values": {"sites": {"Au": {"isomer_shift_mm_per_s": null, "quadrupole_splitting_mm_per_s": -0.18, "Vzz_1e21_V_per_m2": -1.74, "asymmetry": 0, "Vzz_axis": "along c"}}}, "ground_state": {"method": "r²SCAN", "program": "dft", "energy_above_hull_meV_per_atom": 160, "magnetic_order": "none"}, "notes_on_the_results": {"notes": ["The parameters are for atoms at rest. Velocities are for the γ ray of 77.3 keV. The splitting has the sign of eQVzz, for the ground level's tabulated quadrupole moment Q of +547 mb (Stone, IAEA, INDC(NDS)-0833, 2021).", "At Au the isomer shift comes out as +3.12 mm/s.", "By Löwdin's projections in the DFT code, Au's d orbitals hold 9.46 electrons, and dxy + dx²−y² − (dxz + dyz)/2 − dz² is −0.02, with z along the axis of Vzz. These counts move charge from anions to cations, so they compare only between sites with like neighbours, and to about 0.03 electron. A positive imbalance makes Vzz more positive, but uneven p orbitals, which aren't counted, often outweigh it.", "The isomer shift is against a source in Pt, from the density at the nucleus by a straight line that is fitted to the measured shifts of 12 sites. It misses those by nearly a fifth of their range, so the shift isn't given as a value."]}, "run_times": {"this_property": ["r²SCAN single point with electric field gradients (7 atoms, 2,592 k-points): 70 s on 4 vCPUs (Intel Xeon).", "r²SCAN single point with electric field gradients on a coarser k-mesh as a check (7 atoms, 1,280 k-points): 37 s on 4 vCPUs (Intel Xeon).", "r²SCAN single point (7 atoms, 640 k-points): 15 s on 4 vCPUs (Intel Xeon).", "Together these used 8.1 vCPU-minutes."]}}